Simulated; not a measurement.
{"formula": "FePO4", "space_group": "Pbca", "property": "refractive index and optical absorption", "method": {"name": "r²SCAN+U by independent particles, moved to HSE06's gap, without excitons, local fields, phonons or spin–orbit coupling", "program": "dft", "known_error": "We have no test on magnets, and in our tests on 54 other crystals with direct gaps over 1.2 eV, it missed the refractive index measured below the gap by 3% on average."}, "notes": ["In a magnet one shift for all transitions is crude, and those within an ion's own shell, which colour many such crystals, are missing.", "The onsets share the error of HSE06's gap. In our tests on 44 magnetic insulators of 3d metals, HSE06 missed the measured gap, mostly an edge of absorption, by 0.7 eV on average, and was usually too wide.", "The remaining notes are on the crystal's structure and ground state.", "A real form can lie above another if it is made at high pressure or temperature. DFT can also misrank two forms, as r²SCAN puts rutile above anatase, and hcp Co above bcc.", "In our tests on oxides, the gap in r²SCAN with a U missed measured ones by 0.5 eV on average, and was about as often too wide as too narrow.", "r²SCAN+U can choose the wrong magnetic order, or give one to a crystal that really has none."], "caution": "The crystal's structure or ground state is in some doubt; see the notes after the results.", "values": {"refractive_index_at_long_wavelengths": 1.63, "electronic_permittivity": 2.66, "refractive_index_at_589_nm": 1.67, "refractive_index_at_589_nm_by_polarisation": {"along a": 1.67, "along b": 1.68, "along c": 1.66}, "birefringence_at_long_wavelengths": 0.024, "birefringence_at_589_nm": 0.029, "abbe_number": 22, "onset_of_direct_absorption_at_1_per_μm_eV": 4.31, "onset_above_band_gap_eV": 0.04, "onset_of_direct_absorption_at_10_per_μm_eV": 4.4, "direct_absorption_at_589_nm_per_μm": 0, "efficiency_of_an_ideal_solar_cell_0.5_μm_thick_by_direct_absorption_percent": 0.0}, "measured": ["Measured on FePO4 (phase not stated): refractive index 1.77 (at 589 nm, greatest principal value).", "Measured on FePO4 (heterosite, Pnma): refractive index 1.91 (at 589 nm, greatest principal value, natural mineral, may contain Mn).", "Measured on FePO4 (phase not stated): refractive index 1.75 (at 589 nm, middle principal value).", "Measured on FePO4 (heterosite, Pnma): refractive index 1.86 (at 589 nm, least principal value, natural mineral, may contain Mn).", "Measured on FePO4 (heterosite, Pnma): refractive index 1.89 (at 589 nm, middle principal value, natural mineral, may contain Mn)."], "structure": {"cell": {"a": 8.724, "b": 9.284, "c": 9.416}, "sites": [["Fe", "8c", 0.0688, 0.2126, 0.1015], ["P", "8c", 0.1179, 0.6166, 0.6774], ["O", "8c", 0.0202, 0.1578, 0.9161], ["O", "8c", 0.1029, 0.6954, 0.8199], ["O", "8c", 0.1178, 0.0463, 0.204], ["O", "8c", 0.2325, 0.1586, 0.6033]], "relaxed_in": "r²SCAN+U (U = 2.5 eV on Fe)", "starting_structure": "a measured one from the Crystallography Open Database"}, "ground_state": {"method": "r²SCAN+U", "program": "dft", "energy_above_hull_meV_per_atom": 30, "magnetic_order": "antiferromagnetic"}, "notes_on_the_results": {"notes": ["Every transition is moved up by 1.16 eV, which makes the least direct gap 4.27 eV, as in HSE06. That is also its band gap, to within 0.02 eV.", "The transition across r²SCAN+U's least direct gap, at Γ, is weak: its Kane energy 2|p|²/m is 0.07 eV, as a mean over polarisations (0.22 along a, 0.00 along b and 0.00 along c). That is summed over the 3 transitions within about 0.03 eV of the lowest. The first transition at that point whose mean Kane energy is 1 eV or more lies 1.14 eV higher.", "The polarisations' onsets lie close together: their spread, from where one reaches 1 per μm to where all do, is 0.05 eV.", "Up to 11 eV, the mean ε₂, smoothed by 0.1 eV, has peaks of 3.0 at 5.1 eV, 1.3 at 7.0 eV and 1.5 at 10.3 eV.", "The remaining notes are on the crystal's structure and ground state.", "The crystal lies 30 meV per atom above another structure of this formula, one from the Materials Project in space group P-1.", "Another structure of this formula, a measured one (COD 1518115) in space group P3_121, lies 13 meV per atom below the crystal."]}, "run_times": {"this_property": ["HSE06 single point with band energies (48 atoms, 8 k-points, bands at 4 k-points, spin-polarised): 1.7 min on 32 vCPUs (Intel Xeon).", "r²SCAN+U single point with independent-particle optics (48 atoms, 54 k-points, 376 bands, k·p interpolation between the k-points, spin-polarised): 4.3 min on 16 vCPUs (AMD EPYC).", "r²SCAN+U single point with independent-particle optics (48 atoms, 54 k-points, 1 k-point for the optics, 119 empty bands, spin-polarised): 3.5 min on 16 vCPUs (AMD EPYC).", "Together these used 3.0 vCPU-hours."]}}